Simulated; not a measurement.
{"series": "Ions by the loss of Me from GeMeₙCl, in the gas", "what_changes": "the number of Me ligands, n", "about": "These values are gathered from the members' own records, and the series may have further members that aren't given here. A pair of members is compared in the methods that have both. The methods disagree on it if two put it in opposite orders, each by more than any stated margin, and it's otherwise too close to tell if one is within that margin. Signs are counted likewise. A percentage is null where the mean size is within the margin. Agreement between methods doesn't show that they're right.", "quantities": [{"quantity": "the threshold at 0 K of dissociative attachment, with the electron on what is lost, in eV", "methods_and_checks": ["A threshold is the least energy that an electron has to bring for the parts at rest, with no barrier or resonance calculated, and a negative one means that the step gives out energy. Single points in PySCF, in a triple-zeta basis with diffuse functions (quadruple zeta for CCSD(T)), on ωB97X-D3(BJ) structures, with a shared spin–orbit shift and, unless the value is vertical, zero-point energy. A member may never have been made. Each ion has the lowest form that any start reached. Other isomers weren't searched for, and may lie lower. Thresholds of attachment aren't checked against measurements."], "members": [{"member": "e⁻ + GeMeCl → GeCl + CH3⁻", "ωB97M-V": 2.66, "PBE0-D3(BJ)": 2.73, "r²SCAN-D4": 2.65, "B2GP-PLYP-D3(BJ)": 2.72, "CCSD(T)": 2.66}, {"member": "e⁻ + GeMe2Cl → GeMeCl + CH3⁻", "ωB97M-V": 1.61, "PBE0-D3(BJ)": 1.84, "r²SCAN-D4": 1.83, "B2GP-PLYP-D3(BJ)": 1.75, "CCSD(T)": 1.65}, {"member": "e⁻ + GeMe3Cl → GeMe2Cl + CH3⁻", "ωB97M-V": 3.35, "PBE0-D3(BJ)": 3.39, "r²SCAN-D4": 3.26, "B2GP-PLYP-D3(BJ)": 3.42, "CCSD(T)": 3.42}], "agreement": {"margin": 0.05, "all methods": {"on_each_member's_sign": {"agree": 3, "disagree": 0}, "on_each_pair's_order": {"agree": 3, "disagree": 0}}, "PBE0-D3(BJ) against ωB97M-V": {"on_each_member's_sign": {"agree": 3, "disagree": 0}, "on_each_pair's_order": {"agree": 3, "disagree": 0}, "mean_difference": 0.113, "mean_absolute_difference_as_percent_of_the_mean_size": 4.5, "mean_absolute_difference_in_changes_between_members_as_percent_of_their_mean_size": 10.9}, "r²SCAN-D4 against ωB97M-V": {"on_each_member's_sign": {"agree": 3, "disagree": 0}, "on_each_pair's_order": {"agree": 3, "disagree": 0}, "mean_difference": 0.04, "mean_absolute_difference_as_percent_of_the_mean_size": 4.2, "mean_absolute_difference_in_changes_between_members_as_percent_of_their_mean_size": 17.8}, "B2GP-PLYP-D3(BJ) against ωB97M-V": {"on_each_member's_sign": {"agree": 3, "disagree": 0}, "on_each_pair's_order": {"agree": 3, "disagree": 0}, "mean_difference": 0.09, "mean_absolute_difference_as_percent_of_the_mean_size": 3.5, "mean_absolute_difference_in_changes_between_members_as_percent_of_their_mean_size": 4.6}, "CCSD(T) against ωB97M-V": {"on_each_member's_sign": {"agree": 3, "disagree": 0}, "on_each_pair's_order": {"agree": 3, "disagree": 0}, "mean_difference": 0.0367, "mean_absolute_difference_as_percent_of_the_mean_size": 1.4, "mean_absolute_difference_in_changes_between_members_as_percent_of_their_mean_size": 4.0}}}, {"quantity": "the threshold at 0 K of dissociative ionisation, in eV", "methods_and_checks": ["A threshold is the least energy that an electron has to bring for the parts at rest, with no barrier or resonance calculated, and a negative one means that the step gives out energy. Single points in PySCF, in a triple-zeta basis with diffuse functions (quadruple zeta for CCSD(T)), on ωB97X-D3(BJ) structures, with a shared spin–orbit shift and, unless the value is vertical, zero-point energy. A member may never have been made. Each ion has the lowest form that any start reached. Other isomers weren't searched for, and may lie lower. The check that follows covers only the members that are marked as within it. On 16 measured thresholds of dissociative ionisation (of halomethanes, three hydrides and three carbonyls), ωB97M-V is off by a mean of 0.25 eV (2.1%), which passes the limit of 3% that was set beforehand, as do its trends."], "members": [{"member": "e⁻ + GeMeCl → GeCl⁺ + CH3 + 2 e⁻", "ωB97M-V": 10.02, "PBE0-D3(BJ)": 10.08, "r²SCAN-D4": 10.0, "B2GP-PLYP-D3(BJ)": 10.01, "CCSD(T)": 10.09}, {"member": "e⁻ + GeMe2Cl → GeMeCl⁺ + CH3 + 2 e⁻", "ωB97M-V": 10.44, "PBE0-D3(BJ)": 10.44, "r²SCAN-D4": 10.33, "B2GP-PLYP-D3(BJ)": 10.44, "CCSD(T)": 10.56}, {"member": "e⁻ + GeMe3Cl → GeMe2Cl⁺ + CH3 + 2 e⁻", "ωB97M-V": 10.3, "PBE0-D3(BJ)": 10.23, "r²SCAN-D4": 10.13, "B2GP-PLYP-D3(BJ)": 10.26, "CCSD(T)": 10.41}], "agreement": {"margin": 0.05, "all methods": {"on_each_member's_sign": {"agree": 3, "disagree": 0}, "on_each_pair's_order": {"agree": 3, "disagree": 0}}, "PBE0-D3(BJ) against ωB97M-V": {"on_each_member's_sign": {"agree": 3, "disagree": 0}, "on_each_pair's_order": {"agree": 3, "disagree": 0}, "mean_difference": -0.00333, "mean_absolute_difference_as_percent_of_the_mean_size": 0.4, "mean_absolute_difference_in_changes_between_members_as_percent_of_their_mean_size": 31.0}, "r²SCAN-D4 against ωB97M-V": {"on_each_member's_sign": {"agree": 3, "disagree": 0}, "on_each_pair's_order": {"agree": 3, "disagree": 0}, "mean_difference": -0.1, "mean_absolute_difference_as_percent_of_the_mean_size": 1.0, "mean_absolute_difference_in_changes_between_members_as_percent_of_their_mean_size": 35.7}, "B2GP-PLYP-D3(BJ) against ωB97M-V": {"on_each_member's_sign": {"agree": 3, "disagree": 0}, "on_each_pair's_order": {"agree": 3, "disagree": 0}, "mean_difference": -0.0167, "mean_absolute_difference_as_percent_of_the_mean_size": 0.2, "mean_absolute_difference_in_changes_between_members_as_percent_of_their_mean_size": 9.5}, "CCSD(T) against ωB97M-V": {"on_each_member's_sign": {"agree": 3, "disagree": 0}, "on_each_pair's_order": {"agree": 3, "disagree": 0}, "mean_difference": 0.1, "mean_absolute_difference_as_percent_of_the_mean_size": 1.0, "mean_absolute_difference_in_changes_between_members_as_percent_of_their_mean_size": 11.9}}}, {"quantity": "the threshold at 0 K of dissociative attachment, with the electron on what remains, in eV", "methods_and_checks": ["A threshold is the least energy that an electron has to bring for the parts at rest, with no barrier or resonance calculated, and a negative one means that the step gives out energy. Single points in PySCF, in a triple-zeta basis with diffuse functions (quadruple zeta for CCSD(T)), on ωB97X-D3(BJ) structures, with a shared spin–orbit shift and, unless the value is vertical, zero-point energy. A member may never have been made. Each ion has the lowest form that any start reached. Other isomers weren't searched for, and may lie lower. Thresholds of attachment aren't checked against measurements."], "members": [{"member": "e⁻ + GeMeCl → GeCl⁻ + CH3", "ωB97M-V": 1.49, "PBE0-D3(BJ)": 1.33, "r²SCAN-D4": 1.12, "B2GP-PLYP-D3(BJ)": 1.43, "CCSD(T)": 1.42}, {"member": "e⁻ + GeMe2Cl → GeMeCl⁻ + CH3", "ωB97M-V": 0.69, "PBE0-D3(BJ)": 0.72, "r²SCAN-D4": 0.57, "B2GP-PLYP-D3(BJ)": 0.71, "CCSD(T)": 0.69}, {"member": "e⁻ + GeMe3Cl → GeMe2Cl⁻ + CH3", "ωB97M-V": 1.36, "PBE0-D3(BJ)": 1.41, "r²SCAN-D4": 1.22, "B2GP-PLYP-D3(BJ)": 1.4, "CCSD(T)": 1.41}], "agreement": {"margin": 0.05, "all methods": {"on_each_member's_sign": {"agree": 3, "disagree": 0}, "on_each_pair's_order": {"agree": 2, "disagree": 1}}, "PBE0-D3(BJ) against ωB97M-V": {"on_each_member's_sign": {"agree": 3, "disagree": 0}, "on_each_pair's_order": {"agree": 2, "disagree": 1}, "mean_difference": -0.0267, "mean_absolute_difference_as_percent_of_the_mean_size": 6.8, "mean_absolute_difference_in_changes_between_members_as_percent_of_their_mean_size": 26.2}, "r²SCAN-D4 against ωB97M-V": {"on_each_member's_sign": {"agree": 3, "disagree": 0}, "on_each_pair's_order": {"agree": 2, "disagree": 1}, "mean_difference": -0.21, "mean_absolute_difference_as_percent_of_the_mean_size": 17.8, "mean_absolute_difference_in_changes_between_members_as_percent_of_their_mean_size": 31.2}, "B2GP-PLYP-D3(BJ) against ωB97M-V": {"on_each_member's_sign": {"agree": 3, "disagree": 0}, "on_each_pair's_order": {"agree": 2, "disagree": 0, "too_close_to_tell": 1}, "mean_difference": 0.0, "mean_absolute_difference_as_percent_of_the_mean_size": 3.4, "mean_absolute_difference_in_changes_between_members_as_percent_of_their_mean_size": 12.5}, "CCSD(T) against ωB97M-V": {"on_each_member's_sign": {"agree": 3, "disagree": 0}, "on_each_pair's_order": {"agree": 2, "disagree": 0, "too_close_to_tell": 1}, "mean_difference": -0.00667, "mean_absolute_difference_as_percent_of_the_mean_size": 3.4, "mean_absolute_difference_in_changes_between_members_as_percent_of_their_mean_size": 15.0}}}]}